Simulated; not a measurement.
{"formula": "BaLaO2I", "space_group": "P2_1/m", "property": "spin–orbit splittings at the band edges", "method": {"name": "r²SCAN with spin–orbit coupling", "program": "dft", "known_error": "In our tests on 11 semiconductors with no atom heavier than tellurium, r²SCAN's split-off energies were typically 5% under the measured ones (in Carrier and Wei, arXiv:cond-mat/0403409), while its gaps are usually too narrow, and its spin splittings have had only one test against measurement (Sakano et al., arXiv:1205.3005)."}, "notes": ["The bands, and so the gap, were made self-consistent with spin–orbit coupling, with no atom moved.", "The crystal has an inversion, which with time reversal keeps every level twofold, so no band's spins are split.", "Coordinates of k are in the reciprocal axes of the conventional cell.", "The remaining notes are on the crystal's structure and ground state.", "The gap in r²SCAN+rVV10 is typically 20 to 30% too narrow, by our tests."], "values": {"r²SCAN_gap_without_the_coupling_eV": 4.14, "r²SCAN_gap_with_the_coupling_eV": 4.14, "valence_top_at": "near k = (0, 0.33, 0.5)", "conduction_bottom_at": "Γ", "valence_spin_splitting_meV": 0, "valence_spin_splitting_coefficient_α_eV_Å": 0, "conduction_spin_splitting_meV": 0, "conduction_spin_splitting_coefficient_α_eV_Å": 0}, "structure": {"cell": {"a": 7.596, "b": 4.4, "c": 8.581, "beta": 106.55}, "sites": [["Ba", "2e", 0.1713, 0.25, 0.4231], ["La", "2e", 0.1427, 0.25, 0.9078], ["O", "2e", 0.9801, 0.25, 0.1028], ["O", "2e", 0.9992, 0.25, 0.644], ["I", "2e", 0.5486, 0.25, 0.2387]], "relaxed_in": "r²SCAN+rVV10", "starting_structure": "a calculated one from the Alexandria database"}, "ground_state": {"method": "r²SCAN+rVV10", "program": "dft", "energy_above_hull_meV_per_atom": 39, "magnetic_order": "none"}, "notes_on_the_results": {"notes": ["Without the coupling, neither edge is a threefold level that lies clear of the other bands, so no split-off energy is given."]}, "run_times": {"this_property": ["r²SCAN single point, 2 runs (10 atoms): 10 s (36 k-points) and 26 s (140 k-points) on 4 vCPUs (Intel Xeon).", "r²SCAN single point with band energies (10 atoms, 36 k-points, bands at 97 k-points): 7 s on 16 vCPUs (Intel Xeon).", "r²SCAN single point with band energies, 3 runs (10 atoms, 36 k-points): from 11 s (bands at 15 k-points) to 22 s (bands at 30 k-points) on 4 vCPUs (Intel Xeon), summing to 55 s.", "r²SCAN+SOC single point with band energies (10 atoms, 36 k-points, with a search for the band edges over many further k-points): 10 s on 16 vCPUs (Intel Xeon).", "Together these used 11 vCPU-minutes."]}}